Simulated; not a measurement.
{"material": "A free film of tetragonal (P4₂/nmc) Hf0.5Zr0.5O2 with (001) faces, 6 layers of cations thick, at its crystal's own lattice, with 2 × (HF taken up) on each face of the cell", "series": ["A free film of tetragonal (P4₂/nmc) Hf0.5Zr0.5O2 with (001) faces, 6 layers of cations thick, at its crystal's own lattice, with both faces ended alike. What changes is the ending.", "A free film of a compound in the phase tetragonal (P4₂/nmc) with (001) faces, 6 layers of cations thick, at its crystal's own lattice, with 2 × (HF taken up) on each face of the cell. What changes is the compound.", "A free film of Hf0.5Zr0.5O2 with faces that come from the fluorite cube's {100}, 6 layers of cations thick, at its crystal's own lattice, with 2 × (HF taken up) on each face of the cell. What changes is the phase and its face.", "A free film of tetragonal (P4₂/nmc) Hf0.5Zr0.5O2 with (001) faces, 6 layers of cations thick, at its crystal's own lattice, with n × (HF taken up) on each face of the cell. What changes is the number n."], "method": "Plane-wave PAW DFT in VASP 6.6.1, with static nuclei and a 600 eV cutoff, on a neutral periodic film of Zr6Hf6O24F4H4 with 14 Å of vacuum and a dipole correction. It was cut from the crystal's r²SCAN+rVV10 structure (indexed on a cell of 3.580, 3.580 and 5.181 Å at 90.0°, 90.0° and 90.0°), with a face of 5.063 × 5.063 Å at 90.0°. Hf and Zr fill alternate planes, which cross the film. Energies are on a 2×2 k-mesh that is shifted off Γ. Levels are on a 2×2 one with Γ, which can miss a band's edge, and so are HSE06's energies, as differences from r²SCAN+rVV10's. One-shot HSE06 is HSE06's energy and levels on r²SCAN+rVV10's orbitals, without self-consistency. There is no vibrational energy, substrate or electrode. The learned potential PET-MAD, with an electrostatic term of ours, relaxed 483 arrangements of a face on 1 cut of the crystal, with the inside held, and then 92 whole films. It also relaxed 10 starts made from the forms that like films take at another thickness or strain, in a smaller cell or in a like compound, or from its own with Hf and Zr exchanged. With steps from PET-MAD, r²SCAN+rVV10 relaxed 5 structures, and this is the lowest that keeps the phase. The others ended +0.03, -1.42, -1.44 and -1.53 eV from it. One that only DFT keeps may have little or no barrier against leaving its phase. No larger cell was searched, and no other phase unless this film or a like one fell into it. Every atom was free, with no symmetry. The other functionals' values are single points on that structure and on its crystal's. By our own marks, a film keeps its phase if at most a twentieth of its middle layers' bonds break, as few are new, and as vectors they lie within 0.3 Å of the crystal's on average, and keep 40% of the differences between their lengths. A bond that moves by over 1.2 Å counts as broken.", "known_errors": ["We have no measured energy for this sort of ending.", "The crystals' ionisation energies in HSE06, one-shot or self-consistent, against 9 from photoemission on oxides and GaN: 7% off on average (our mark is 10%), and 3 are too large in size; the changes between them are 71% off (mark 50%), and 24 of 27 go the right way. This missed our marks.", "A search with twice the effort, from another seed, found a lower form, by over 0.02 J/m², in 3 of 34 films with an ending or moved ions that keep their phase. The largest gain was 0.09 J/m², or 8% of their mean surface energy.", "The records give the forms so found, but a film with no such start may have missed as much.", "With hydrogen on the faces, the levels depend on which of several nearly tied arrangements is lowest. In 33 of our first 94 watered films with several forms, those within 0.1 eV of each other differed by over 0.5 eV in the vacuum's step, and by up to 1.9 eV, or 30% of an ionisation energy.", "In PBEsol, Quantum ESPRESSO's energies for each area differ from VASP's by 1.1% on average, in 82 of our bare films.", "On average over the 306 of our bare Hf0.5Zr0.5O2 films that had both, one-shot HSE06 differs from self-consistent HSE06 by 0.2% in the energy for each area, +0.05 eV (+0.6%) in the ionisation energy and +0.13 eV (+2.4%) in the gap."], "doubts": ["Some of these results are doubtful; see the notes after them."], "thickness_at_the_crystal's_density_nm": 1.55, "r²SCAN+rVV10_phase": "Of the 48 bonds that its middle has as cut, it has broken 0, and it has made 0 new. As vectors they lie 0.10 Å from the crystal's, and have 80% of the differences between their lengths. The coordination there is 7.1. So it keeps its phase. It is only metastable, as another film that was found lies 1.53 eV a cell (127 meV per cation) lower in r²SCAN+rVV10, at the same lattice. Of the 48 bonds that that one's middle has as cut, it has broken 6, and it has made 0 new. As vectors they lie 0.54 Å from the crystal's, and have 116% of the differences between their lengths. The coordination there is 6.8. So it has left its phase, as it was cut. Of the compound's crystals that we calculated, each turned and strained to fit, the nearest to its middle is polar orthorhombic (Pca2₁), with the atoms a root-mean-square 0.01 Å off, and the next is monoclinic (P2₁/c), at 0.40 Å.", "energies": {"about": "The film's energy over that of its crystal and the gases, for the area of its two faces, so it's their mean. The cell takes up 4 HF, as free molecules at 0 K.", "surface_energy_J_per_m2": {"r²SCAN+rVV10": -0.559, "r²SCAN": -0.647, "PBEsol": -0.551, "LDA": -0.862, "one-shot HSE06": -0.468, "HSE06": -0.472}, "the_compound's_usual_phase": "monoclinic (P2₁/c)", "the_film's_energy_over_that_phase's_crystal_and_the_gases_meV_per_cation": {"r²SCAN+rVV10": -54.5, "r²SCAN": -58.8, "PBEsol": -40.3, "LDA": -145.4, "one-shot HSE06": 0.9, "HSE06": -1.5}, "its_own_crystal's_part_of_that_meV_per_cation": {"r²SCAN+rVV10": 94.5, "r²SCAN": 113.7, "PBEsol": 106.7, "LDA": 84.5, "one-shot HSE06": 125.5, "HSE06": 124.3}, "coverage": "7.80 × (HF taken up) per nm²", "energy_of_the_change_from_the_bare_film_eV": {"for": "each (HF taken up)", "r²SCAN+rVV10": -1.809, "r²SCAN": -1.659, "PBEsol": -1.557, "LDA": -2.053, "one-shot HSE06": -1.412, "HSE06": -1.416, "methods_agree_on_the_sign": "yes"}}, "r²SCAN+rVV10_stress": {"about": "The film's stress beyond its crystal's, as the mean of its two faces. It's positive where a face would shrink, and x is along the cell's first axis.", "surface_stress_N_per_m": {"xx": -3.56, "yy": -0.66, "xy": 0.1}}, "levels_eV": {"the_top's_vacuum_over_the_bottom's": {"r²SCAN+rVV10": 0.0, "r²SCAN": 0.0, "PBEsol": 0.0, "LDA": 0.0, "HSE06": 0.0}, "about_the_edges": "Against the vacuum beside each face. The film's own edges are its last filled and first empty levels, wherever in the film they lie. The crystal's edges are those of the bulk, placed by the mean potential at the middle layers' cations, so they leave out surface states and confinement.", "the_film's_own_edges": {"r²SCAN+rVV10": {"top": {"ionisation_energy": 7.63, "electron_affinity": 3.09}, "bottom": {"ionisation_energy": 7.63, "electron_affinity": 3.09}, "gap": 4.54}, "one-shot HSE06": {"top": {"ionisation_energy": 8.43, "electron_affinity": 2.57}, "bottom": {"ionisation_energy": 8.43, "electron_affinity": 2.57}, "gap": 5.86}, "HSE06": {"top": {"ionisation_energy": 8.43, "electron_affinity": 2.71}, "bottom": {"ionisation_energy": 8.43, "electron_affinity": 2.72}, "gap": 5.71}}, "the_crystal's_edges": {"r²SCAN+rVV10": {"top": {"ionisation_energy": 8.03, "electron_affinity": 3.23}, "bottom": {"ionisation_energy": 8.03, "electron_affinity": 3.23}, "gap": 4.81}, "one-shot HSE06": {"top": {"ionisation_energy": 8.74, "electron_affinity": 2.71}, "bottom": {"ionisation_energy": 8.74, "electron_affinity": 2.71}, "gap": 6.03}, "HSE06": {"top": {"ionisation_energy": 8.8, "electron_affinity": 2.86}, "bottom": {"ionisation_energy": 8.8, "electron_affinity": 2.86}, "gap": 5.94}}, "change_in_the_crystal's_ionisation_energy_from_the_bare_film_as_the_faces'_mean": {"r²SCAN+rVV10": -0.19, "one-shot HSE06": -0.19, "HSE06": -0.14, "methods_agree_on_the_sign": "yes"}}, "r²SCAN+rVV10_structure": {"about": "Coordinations are Hoppe's effective ones, with their weighted bond lengths. An anion's charge is Bader's, with its hydrogens'. A face's anions are those down to 1.2 Å under its outer layer of cations.", "space_group_within_0.05_A": "P-1", "its_cut_leaves_two_like_faces": true, "the_crystal": {"coordination": 6.7, "bond_A": 2.15, "bader_charge_e": 2.68, "anions": ["8 O on 4 cations at 2.22 Å, -1.34 e"]}, "layers_of_cations_from_the_top": {"coordination": [6.6, 7.0, 7.1, 7.1, 7.0, 6.6], "bond_A": [2.112, 2.154, 2.163, 2.163, 2.154, 2.112], "bader_charge_e": [2.68, 2.69, 2.68, 2.68, 2.69, 2.68]}, "spacings_between_them_A": [2.778, 2.562, 2.569, 2.562, 2.779], "their_changes_from_the_crystal's_percent": [7.3, -1.1, -0.8, -1.1, 7.3], "each_face's_anions_and_any_foreign_ones_inside": {"top": ["1 F on 2 cations at 2.14 Å, -0.78 e", "1 O on 2 cations at 1.98 Å, -1.22 e", "2 OH on 2 cations at 2.13 Å, -0.64 e"], "bottom": ["1 F on 2 cations at 2.14 Å, -0.78 e", "1 O on 2 cations at 1.98 Å, -1.22 e", "2 OH on 2 cations at 2.13 Å, -0.64 e"], "inside": ["2 F on 3 cations at 2.26 Å, -0.81 e"]}, "cell_A": [[5.063, 0.0, 0.0], [0.0, 5.063, 0.0], [0.0, 0.0, 30.5]], "fractional_positions": {"H": "0.6317 0.9035 0.7698; 0.0198 0.4098 0.7541; 0.9808 0.0906 0.2459; 0.3689 0.5969 0.2302", "O": "0.7568 0.7766 0.7585; 0.2524 0.6456 0.7482; 0.8850 0.2825 0.7437; 0.8080 0.7672 0.6745; 0.2985 0.7269 0.6645; 0.6863 0.2948 0.6582; 0.2682 0.2588 0.5917; 0.7396 0.7530 0.5903; 0.2339 0.7515 0.5785; 0.7755 0.2603 0.5765; 0.2514 0.2465 0.5073; 0.7503 0.7544 0.5067; 0.2501 0.7458 0.4934; 0.7491 0.2536 0.4928; 0.2250 0.2399 0.4236; 0.7667 0.7489 0.4216; 0.2610 0.7472 0.4097; 0.7324 0.2416 0.4083; 0.3144 0.2056 0.3418; 0.7021 0.7736 0.3355; 0.1927 0.7333 0.3256; 0.1155 0.2179 0.2563; 0.7482 0.8547 0.2518; 0.2438 0.7238 0.2415", "F": "0.4013 0.1424 0.7384; 0.1758 0.2214 0.6703; 0.8250 0.2792 0.3298; 0.5993 0.3580 0.2617", "Hf": "0.0570 0.9337 0.7194; 0.9920 0.5085 0.6257; 0.0020 0.0003 0.5412; 0.9984 0.4999 0.4589; 0.0087 0.9918 0.3744; 0.9437 0.5667 0.2806", "Zr": "0.5607 0.5105 0.7150; 0.5048 0.9969 0.6266; 0.4974 0.4992 0.5431; 0.5031 0.0010 0.4569; 0.4959 0.5034 0.3735; 0.4398 0.9898 0.2850"}}, "notes_on_the_results": {"doubts": ["Any faces with which it leaves its phase are passed over, so its faces needn't be those that it has at other thicknesses.", "The bare film that its change counts from is only metastable, 0.13 J/m² over one that has left the phase, in r²SCAN+rVV10.", "No barrier towards the lower film was calculated, so this one may only rest on a shoulder on the way there."]}, "run_times": ["a crystal's r²SCAN+rVV10 relaxation in VASP, with steps from PET-MAD, 6 runs (12 to 24 atoms): 246 to 776 s each on 16 vCPUs (AMD EPYC, Intel Xeon).", "a search of the faces with the learned potential PET-MAD, 5 runs (36 to 44 atoms): 181 to 476 s each on 16 vCPUs (AMD EPYC, Intel Xeon).", "a film's r²SCAN+rVV10 relaxation in VASP, with steps from PET-MAD, 7 runs (36 to 44 atoms): 486 to 2,010 s each on 16 vCPUs (AMD EPYC, Intel Xeon).", "relaxations with the learned potential PET-MAD, 6 runs (36 to 44 atoms): 46 to 53 s each on 8 vCPUs (AMD EPYC, Intel Xeon).", "a film's single points in VASP, in r²SCAN+rVV10, r²SCAN, PBEsol and the LDA, with Bader's charges by critic2, 2 runs (36 to 44 atoms): 443 to 482 s each on 16 vCPUs (AMD EPYC, Intel Xeon).", "a film's one-shot HSE06 single point in VASP, after one in r²SCAN+rVV10, 2 runs (36 to 44 atoms): 294 to 729 s each on 16 vCPUs (Intel Xeon).", "a film's HSE06 single point in VASP, after one in r²SCAN+rVV10, 2 runs (36 to 44 atoms): 1,664 to 3,244 s each on 32 vCPUs (AMD EPYC).", "a crystal's single points in VASP, in r²SCAN+rVV10, r²SCAN, PBEsol and the LDA, with Bader's charges by critic2 (12 atoms): 248 s on 8 vCPUs (AMD EPYC).", "a crystal's one-shot HSE06 single point in VASP, after one in r²SCAN+rVV10, 3 runs (12 atoms): 81 to 210 s each on 8 vCPUs (AMD EPYC, Intel Xeon).", "a crystal's HSE06 single point in VASP, after one in r²SCAN+rVV10 (12 atoms): 675 s on 16 vCPUs (Intel Xeon).", "a crystal's single points in VASP, in r²SCAN+rVV10, r²SCAN, PBEsol and the LDA, with Bader's charges by critic2, 2 runs (12 atoms): 173 to 322 s each on 16 vCPUs (AMD EPYC).", "a crystal's HSE06 single point in VASP, after one in r²SCAN+rVV10, 2 runs (12 atoms): 929 to 1,225 s each on 32 vCPUs (AMD EPYC).", "a molecule's r²SCAN+rVV10 relaxation in VASP, and its single points in the other functionals (2 atoms): 496 s on 16 vCPUs (AMD EPYC)."]}